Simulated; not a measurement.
{"formula": "Y2Se3", "space_group": "Fddd", "property": "lattice thermal conductivity", "of": {"temperature_K": 300}, "method": {"name": "the phonons' Boltzmann equation with three-phonon, four-phonon and isotope scattering, and wave-like tunnelling between branches, on forces from r²SCAN+rVV10", "program": "The DFT code, phono3py 4.13 and FourPhonon 1.3, with our own scripts for the force constants", "known_error": "In our test of r²SCAN near 300 K on 44 crystals that are bonded in three dimensions, it lay typically 13% above single crystals' measured values and 50% above polycrystals', and one in ten was off by a factor of 2."}, "notes": ["The conductivity is a mean over directions, for the perfect lattice as it is at 0 K, whether or not that survives to this temperature.", "The force constants were fitted to the forces in 70 randomly displaced supercells, with Born charges found by perturbation theory with r²SCAN.", "The strongest bonds set the cubic forces' share, which says little of a loosely held atom.", "The carriers' medians are weighted by the heat that each mode carries, and that of the free path needn't be the product of the other two. These medians follow whichever modes still carry the heat, so more scattering can raise them.", "Branches are counted from the lowest at each wavevector.", "The phonons' mesh has 300 wavevectors, and a listed mode's share of the heat is that of all its equivalent wavevectors together. The modes nearest Γ also stand for the longer waves that the mesh misses, so their shares, and those of the lowest frequencies, depend on the mesh.", "Tunnelling between branches is in the conductivity, and is left out of the shares of the heat and of the medians.", "An element's sites are numbered in the order in which the structure lists them.", "Wavevectors q are in the reciprocal axes of the conventional cell.", "The remaining notes are on the crystal's structure and ground state.", "The gap in r²SCAN+rVV10 is typically 20 to 30% too narrow, by our tests."], "structure": {"origin_choice": 2, "cell": {"a": 8.176, "b": 11.46, "c": 24.404}, "sites": [["Y", "16g", 0.125, 0.125, 0.0409], ["Y", "16g", 0.125, 0.125, 0.3779], ["Se", "16e", 0.368, 0.125, 0.125], ["Se", "32h", 0.1178, 0.3729, 0.2063]], "relaxed_in": "r²SCAN+rVV10", "starting_structure": "a calculated one from the Materials Project"}, "values": {"conductivity_W_per_m_K": 3.5, "conductivity_by_axis_W_per_m_K": {"a": 3.7, "b": 3.4, "c": 3.5}, "isotopically_pure_conductivity_W_per_m_K": 3.6, "conductivity_in_100_nm_grains_W_per_m_K": 2.1, "conductivity_by_axis_within_one_100_nm_grain_W_per_m_K": {"a": 2.1, "b": 2.1, "c": 2.1}, "frequency_below_which_heat_is_carried_in_100_nm_grains_cm-1": {"50%": 50, "90%": 124}, "percent_of_heat_by_the_lowest_three_branches_in_100_nm_grains": 50, "lattice_thermal_diffusivity_mm2_per_s": 2.6, "isochoric_heat_capacity_MJ_per_m3_K": 1.39, "heat_carriers": {"median_free_path_nm": 56, "median_speed_km_per_s": 2.1, "median_lifetime_ps": 23, "percent_of_heat_capacity_that_carries_half_the_heat": 0.8}, "frequency_below_which_heat_is_carried_cm-1": {"50%": 38, "90%": 100}, "percent_of_heat_by_frequency_cm-1": {"0 to 20": 14, "20 to 40": 42, "40 to 60": 21, "60 to 80": 8, "80 to 100": 6, "100 to 120": 3, "120 to 140": 1, "140 to 160": 1, "over 160": 4}, "percent_of_heat_by_branch": {"1": 27, "2": 20, "3": 19, "4": 7, "5": 6, "6": 2, "7 to 60": 18}, "modes_that_carry_the_most_heat": [{"branch": 2, "at": "q = (0, 1/5, 0)", "equivalent_wavevectors": 2, "frequency_cm-1": 13, "speed_km_per_s": 2.2, "lifetime_ps": 310, "percent_of_heat": 3.6}, {"branch": 1, "at": "q = (1/5, 0, 1/3)", "equivalent_wavevectors": 4, "frequency_cm-1": 21, "speed_km_per_s": 2.1, "lifetime_ps": 140, "percent_of_heat": 3.2}, {"branch": 1, "at": "q = (1/5, 0, 0)", "equivalent_wavevectors": 2, "frequency_cm-1": 19, "speed_km_per_s": 2.2, "lifetime_ps": 180, "percent_of_heat": 3.2}, {"branch": 1, "at": "q = (0, 1/5, 0)", "equivalent_wavevectors": 2, "frequency_cm-1": 13, "speed_km_per_s": 2.1, "lifetime_ps": 240, "percent_of_heat": 2.5}, {"branch": 3, "at": "q = (1/5, 1/5, 0)", "equivalent_wavevectors": 4, "frequency_cm-1": 38, "speed_km_per_s": 3.4, "lifetime_ps": 42, "percent_of_heat": 2.4}, {"branch": 3, "at": "q = (0, 0, 1/3)", "equivalent_wavevectors": 2, "frequency_cm-1": 20, "speed_km_per_s": 4.4, "lifetime_ps": 78, "percent_of_heat": 2.4}, {"branch": 3, "at": "q = (1/5, 0, 0)", "equivalent_wavevectors": 2, "frequency_cm-1": 30, "speed_km_per_s": 3.4, "lifetime_ps": 58, "percent_of_heat": 2.4}, {"branch": 3, "at": "q = (1/5, 1/5, 1/3)", "equivalent_wavevectors": 8, "frequency_cm-1": 43, "speed_km_per_s": 3.5, "lifetime_ps": 23, "percent_of_heat": 2.4}], "heat_capacity_weighted_anharmonic_linewidth_percent_of_frequency": 0.93, "cubic_forces_at_classical_thermal_displacements_percent_of_harmonic": 18, "four_phonon_percent_of_heat_carrying_phonons_scattering": 4, "tunnelling_percent_of_conductivity": 7}, "ground_state": {"method": "r²SCAN+rVV10", "program": "dft", "energy_above_hull_meV_per_atom": 0, "magnetic_order": "none"}, "notes_on_the_results": {"notes": ["The conductivity would be 4% higher without four-phonon scattering, and 5% higher in the relaxation-time approximation.", "Our own correction for the longest sound waves, which phono3py's mesh samples poorly, gives 14% of the conductivity.", "The grains' walls are taken to scatter every phonon. The conductivity in grains includes 0.23 W/(m K) of tunnelling, which was calculated again with the walls' scattering added to the modes' widths. The values by axis within one grain include tunnelling.", "Tunnelling isn't calculated again for the mean values without four-phonon scattering and with one isotope of each element, but is held at 0.23 W/(m K).", "By the fitted force constants, the lowest optical mode at Γ is 44 cm⁻¹, moving the atoms mostly along b, with 52% of its kinetic energy on Y (35% on Y2 and 17% on Y1) and 48% on Se (25% on Se1 and 23% on Se2); and the lowest mode of the waves that double the cell, at the zone-boundary point q = (0, 0, 1), is 28 cm⁻¹, moving the atoms mostly along b, with 55% of its kinetic energy on Se (34% on Se2 and 21% on Se1) and 45% on Y (25% on Y2 and 20% on Y1). Under 40 cm⁻¹ the fit can be off by tens of cm⁻¹, and can hide a weak instability. A mode can be low because its atoms are heavy, so these shares needn't show which atom is held most loosely.", "A separate calculation of its harmonic spectrum, by frozen waves, found no imaginary mode at its own wavevectors."]}, "run_times": {"this_property": ["Drawing of randomly displaced supercells: 2 s on 4 vCPUs (AMD EPYC).", "r²SCAN+rVV10 single point, 74 runs: from 16 s (80 atoms, 2 k-points) to 80 s (100 atoms, 2×2×2 k-mesh) on 16 vCPUs (AMD EPYC), summing to 46 min.", "r²SCAN DFPT permittivity and Born charges with their ground state (20 atoms, 32 k-points, further k-points of its own for the field's response): 87 s on 16 vCPUs (AMD EPYC).", "phono3py and FourPhonon, phonon Boltzmann transport with three-phonon scattering and randomly sampled four-phonon processes, after a fit of force constants to given forces (20 atoms, 300 three-phonon q-points): 3.5 min on 16 vCPUs (Intel Xeon).", "Together these used 14 vCPU-hours."]}}